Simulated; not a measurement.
{"formula": "Ni4RuPt3", "space_group": "C2/m", "property": "plasma frequency and Fermi velocity", "method": {"name": "r²SCAN", "program": "The DFT code and BoltzTraP2 26.3.1", "known_error": "In our tests on 28 metals, its plasma frequencies missed the measured ones by 13% in the median and were mostly too high, most of all in the magnets Fe and FeSn, at 1.7 and 2.6 times the measured."}, "notes": ["BoltzTraP2 interpolated the bands from 13118 irreducible k-points. The sums over the Fermi surface are at 300 K, without spin–orbit coupling. The plasma frequency is Drude's, unscreened. All electrons are taken to have one mean free path λ, which isn't calculated. Correlations that make electrons heavier are left out.", "These are the figures of the magnetic order that is given, and can change much with that order.", "The remaining notes are on the crystal's structure and ground state.", "The magnetic orders were compared without spin–orbit coupling, which is strong on Ru, and can change which is lowest.", "r²SCAN can give a metal moments that are too large, or that the real one lacks, and can choose the wrong order."], "values": {"plasma_frequency_eV": 5.12, "rms_fermi_velocity_1e5_m_per_s": 3.24, "resistivity_times_mean_free_path_1e-16_ohm_m2": 8.23, "lowest_plasma_frequency_eV": 4.88, "highest_plasma_frequency_eV": 5.29, "resistivity_times_mean_free_path_along_best_axis_1e-16_ohm_m2": 7.69, "resistivity_times_mean_free_path_along_worst_axis_1e-16_ohm_m2": 8.73, "spin_polarisation_of_current_percent": 45}, "structure": {"cell": {"a": 8.132, "b": 3.798, "c": 7.599, "beta": 117.77}, "sites": [["Ni", "4i", 0.2503, 0, 0.8781], ["Ni", "4i", 0.2495, 0, 0.3713], ["Ru", "2a", 0, 0, 0], ["Pt", "2c", 0, 0, 0.5], ["Pt", "4i", 0.4984, 0, 0.754]], "relaxed_in": "r²SCAN", "starting_structure": "a calculated one from the Alexandria database"}, "ground_state": {"method": "r²SCAN", "program": "dft", "energy_above_hull_meV_per_atom": 67, "magnetic_order": "ferromagnetic"}, "notes_on_the_results": {"notes": ["The plasma frequency is 5.29 eV at 10° from c, 5.17 along b and 4.88 at 10° from the normal to the bc plane, with a root mean square of 5.12.", "The resistivity times λ is 7.69 × 10⁻¹⁶ Ω m² at 6° from c, 8.34 along b and 8.73 at 6° from the normal to the bc plane, with a harmonic mean of 8.23.", "The mean plasma frequency is 4.36 eV for the majority spin and 2.68 eV for the minority spin, which add in squares. In these sums the two spins have 0.25 and 0.99 states per eV and atom, with root-mean-square velocities of 6.13 and 1.90 × 10⁵ m/s. With one relaxation time, the current's spin polarisation is 45%, in favour of the majority spin."]}, "run_times": {"this_property": ["r²SCAN single point with band energies, 48 runs (8 atoms, 1,014 k-points, spin-polarised): from 26 s (bands at 379 k-points) to 68 s (bands at 320 k-points) on 16 vCPUs, summing to 32 min.", "BoltzTraP2, band interpolation and Boltzmann transport, 3 runs (8 atoms): from 23 s (16 bands, 202 irreducible k-points) to 43 s (17 bands, 1,514 irreducible k-points) on 4 vCPUs (Intel Xeon), summing to 1.7 min.", "BoltzTraP2, band interpolation and Boltzmann transport, 2 runs (8 atoms, 17 bands): 92 s (4,183 irreducible k-points) and 9.1 min (13,118 irreducible k-points) on 32 vCPUs.", "Together these used 14 vCPU-hours."]}}